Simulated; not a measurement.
{"material": "amorphous Al₇₉Si₂₁ oxynitride with 16% N", "family": "amorphous high-κ oxides", "design": {"base": "Al", "second": "Si", "second_percent": 21, "third": null, "third_percent": 0, "fourth": null, "fourth_percent": 0, "nitrogen": 16}, "nominal_atomic_percent": {"Al": 31.78, "N": 9.56, "O": 50.21, "Si": 8.45}, "method": "The learned potential PET-MAD-S 1.6 cooled 6 melts of about 99 atoms (starting temperature 3900 to 4400 K) at 85 to 97 K/ps, with its pressure corrected to DFT's, to 45% of their starting temperature, and then to 300 K in a few ps. r²SCAN+rVV10 then relaxed each glass's atoms and volume at 0 K. Springs kept the hot anions from pairing. So fast a quench leaves more disorder than a real glass has, and the composition may really crystallise or unmix. VASP then calculated the cells in r²SCAN+rVV10 at one k-point, without spin. A cell counts as relaxed if no force is over 0.15 eV/Å. A learned potential proposes how the ions follow a strain or a field, and directions in which it slides are pinned. That can leave one cell's modulus a fifth too high. The moduli are Voigt's averages, an upper bound. Neighbours are counted within 1.32 times the cation's usual distance to its three nearest anions, and their means are over the cations. The mean bond length averages each kind of bond's median. The formation energy is from the elements' crystals and molecules, whose runs had their own cutoff and k-meshes, with no correction. The electrons' responses are plain r²SCAN's. The spectrum is of independent electrons on a finer mesh, with the empty bands raised by HSE06's shift. Tauc's line is fitted where α is 30,000 to 200,000 per cm, and no gap is given where it ends well below the cells' lowest transitions. The index is at 633 nm, from ε∞ in a finite field, with that spectrum's dispersion.", "check_against_measurements": {"summary": "Against measurements on dense films and bulk glasses of oxides and oxynitrides, this method's mean error, and its root-mean-square error in a change, were: density 1% low and 5% (45 cases); Young's modulus 18% low and 21% (29 cases); index 1% high and 3% (34 cases); dielectric constant κ 3% low and 37% (76 cases); Tauc gap 13% low and 23% (31 cases, and 1 with no value). Over amorphous materials of all sorts, they were 1% high and 2% for 50 bond lengths, and 1% high and 13% for 53 coordination numbers. No formation energy or thermal conductivity was compared.", "properties": {"density": {"bar": "met", "least_change_taken_as_resolved": "12%"}, "Young's modulus": {"bar": "missed, with an error in a change of 21% (23% among films), against a bar of 11% and 64% for predicting no change", "least_change_taken_as_resolved": "26%"}, "refractive index": {"bar": "missed, with an error in a change of 4.1% among films, against a bar of 3.5% and 19% for predicting no change", "least_change_taken_as_resolved": "7%"}, "dielectric constant κ": {"bar": "missed, with an error in a change of 37% (45% among films), against a bar of 15% and 90% for predicting no change", "least_change_taken_as_resolved": "57%"}, "Tauc gap": {"bar": "missed, with an error in a change of 23%, against a bar of 9% and 39% for predicting no change", "least_change_taken_as_resolved": "26%"}, "mean bond length": {"bar": "missed, with an error in a change of 2.7% among films, against a bar of 2% and 22% for predicting no change", "least_change_taken_as_resolved": "4%"}, "mean coordination number": {"bar": "missed, with an error in a change of 13% (15% among films), against a bar of 10% and 69% for predicting no change", "least_change_taken_as_resolved": "17%"}}}, "density_g_per_cm3": {"mean": 3.064, "standard_error": 0.034, "cells": 6}, "youngs_modulus_gpa": {"mean": 164.642, "standard_error": 3.46, "cells": 6}, "refractive_index": {"mean": 1.727, "standard_error": 0.008, "cells": 4}, "static_dielectric_constant": {"mean": 9.149, "standard_error": 0.848, "cells": 4}, "tauc_gap_ev": {"mean": 5.262, "standard_error": 0.1, "cells": 4}, "mean_coordination": {"mean": 4.41, "standard_error": 0.038, "cells": 6}, "mean_bond_length_angstrom": {"mean": 1.792, "standard_error": 0.004, "cells": 6}, "formation_energy_ev_per_atom": {"mean": -2.821, "standard_error": 0.005, "cells": 6}, "reuss_lower_bound_on_youngs_modulus_gpa": 154.874, "neighbours": {"Al": {"N": {"number": 0.767, "median_distance_angstrom": 1.875}, "O": {"number": 3.741, "median_distance_angstrom": 1.811}}, "N": {"Al": {"number": 2.544, "median_distance_angstrom": 1.875}, "Si": {"number": 0.947, "median_distance_angstrom": 1.696}}, "O": {"Al": {"number": 2.372, "median_distance_angstrom": 1.811}, "Si": {"number": 0.497, "median_distance_angstrom": 1.654}}, "Si": {"N": {"number": 1.08, "median_distance_angstrom": 1.696}, "O": {"number": 2.96, "median_distance_angstrom": 1.654}}}, "spectrum": {"note": "Near and below the gap it includes the defect states that so fast a quench leaves.", "photon_energy_ev": [4.3, 4.8, 5.3, 5.8, 6.3, 6.8, 7.3, 7.8, 8.3], "epsilon_2": [0.007, 0.014, 0.054, 0.118, 0.229, 0.409, 0.657, 0.921, 1.192]}, "notes_on_the_results": {"remarks": ["HSE06's highest filled and lowest empty levels at Γ, which may be a defect's, lie 4.35, 5.14, 3.84, 5.06 eV apart in the cells. It puts the six levels on each side of the gap 0.98 eV further apart, on average, than r²SCAN does.", "Tauc's line is fitted to the cells' mean r²SCAN spectrum of independent electrons, raised by that much, where α is 30,000 to 200,000 cm⁻¹. α first reaches 10,000 cm⁻¹ at 5.50 eV and 100,000 cm⁻¹ at 7.15 eV.", "The cells' own indices are 1.748, 1.725, 1.726, 1.711, and those cells' mean density is 3.098 g/cm³."]}, "run_times": ["melt and quench on the learned potential PET-MAD-S 1.6 (with VASP's single points, to correct its pressure), 6 runs (97 to 102 atoms): 3,759 to 4,085 s each on 4 vCPUs (AMD EPYC, Intel Xeon).", "r²SCAN+rVV10 relaxation in VASP, 6 runs (97 to 102 atoms): 214 to 368 s each on 16 vCPUs (AMD EPYC, Intel Xeon).", "r²SCAN response to a field in VASP, 4 runs (97 to 102 atoms): 371 to 1,030 s each on 16 vCPUs (AMD EPYC, Intel Xeon).", "r²SCAN+rVV10 force constants in VASP, 4 runs (97 to 102 atoms): 340 to 580 s each on 16 vCPUs (AMD EPYC, Intel Xeon).", "r²SCAN+rVV10 elastic constants in VASP, 6 runs (97 to 102 atoms): 626 to 794 s each on 16 vCPUs (AMD EPYC, Intel Xeon).", "HSE06 levels in VASP, 4 runs (97 to 102 atoms): 70 to 132 s each on 16 vCPUs (AMD EPYC, Intel Xeon).", "r²SCAN optical spectrum in VASP, 4 runs (97 to 102 atoms): 343 to 543 s each on 16 vCPUs (AMD EPYC, Intel Xeon)."]}